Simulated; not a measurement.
{"title": "The residual resistivity of amorphous Mo48N12O40", "composition, at.%": {"Mo": 47.9, "N": 12.1, "O": 40.0}, "series": ["The residual resistivity of amorphous Mo–N–O with Mo:N about 4:1", "The residual resistivity of amorphous Mo–N–O with about 40 at.% O"], "method": "The Kubo–Greenwood formula, summed by our own script on the levels and velocities of plane-wave PAW DFT in VASP 6.6.1, in r²SCAN, PBEsol and LDA, all on structures that PBEsol relaxed at 520 eV on 2×2×2 k-points. Each method has one self-consistent run on each cell, on 8 other inequivalent k-points, at 400 eV, with a Gaussian smearing of 0.1 eV and the PBE PAW datasets N, O and Mo. The runs have no spin, and no moments were tried. A periodic cell conducts perfectly by itself, so each one's conductivity, as a mean over directions, was summed with an added scattering rate η of 0.1 to 0.5 eV (a Lorentzian's half width), and fitted to 1/(ρ + aη) + cη. The result is the cells' mean ρ, and the extrapolation is our own. The atoms are at rest, so it leaves out phonons, as well as grain boundaries, surfaces, spin–orbit coupling and localisation beyond the cell.", "structures found by": "Three glasses of 140 atoms in a cube were quenched on the learned potential PET-MAD-XS, which has no spin, with every mass set to 40 u. Each random packing was held at 4200 K for 4 ps, cooled to 1260 K at a fixed volume, in 20 ps, and then further at zero pressure. The learned potential PET-MAD relaxed its atoms, and PBEsol then relaxed those and its volume. That is a far faster quench than any real one, and a deposited film may be less dense, differently ordered, partly crystalline or of several phases.", "our tests": "We haven't tested the size of the glass's cell, or the speed of its quench.", "lab check": "This method missed its lab check on glasses. r²SCAN (or PBEsol, for one with moments) was off by a factor of 1.5 on average, where our limit for passing is 1.35, against the measured resistivities of 14 amorphous alloys of transition metals with Si, Al or N. It was too low for 12 of them, and sevenfold too low for the richest in Si. It also put two of Ti with Si in the wrong order, among three pairs that differ only in composition. All were of two elements, only one had N, and none had Cu, Ru, Rh, Ir, B, C, O or two transition metals.", "doubts": ["Some of these results are doubtful; see the notes after them."], "results": {"r²SCAN": {"the residual resistivity, in µΩ·cm": 381, "the same from each cell alone, µΩ·cm": [413, 361, 369], "the same from η of 0.2 to 0.6 eV, µΩ·cm": 372, "states at the Fermi level, per eV and atom": 0.4}, "PBEsol": {"the residual resistivity, in µΩ·cm": 343, "the same from each cell alone, µΩ·cm": [371, 319, 340], "the same from η of 0.2 to 0.6 eV, µΩ·cm": 335, "states at the Fermi level, per eV and atom": 0.44}, "LDA": {"the residual resistivity, in µΩ·cm": 340, "the same from each cell alone, µΩ·cm": [367, 316, 337], "the same from η of 0.2 to 0.6 eV, µΩ·cm": 332, "states at the Fermi level, per eV and atom": 0.44}}, "the methods' range, as % of their mean": 12, "each element's rough share of the states at the Fermi level within the atoms' spheres, in r²SCAN, %": {"Mo": 88, "N": 3, "O": 9}, "the relaxed cells, in PBEsol": {"density, g/cm³": 7.49, "shortest and typical distance from an atom of the first element to the nearest of the second, Å": {"N–N": [2.54, 3.02], "N–O": [2.36, 2.63], "N–Mo": [1.88, 1.99], "O–O": [2.34, 2.55], "O–Mo": [1.77, 2.01], "Mo–Mo": [2.19, 2.58]}}, "the first cell": {"vectors, Å": [[11.894, 0.0, 0.0], [0.0, 11.894, 0.0], [0.0, 0.0, 11.894]], "atoms, Å": [["N", 0.92, 3.51, 9.48], ["N", 10.37, 8.53, 8.28], ["N", 7.43, 9.2, 6.56], ["N", 1.13, 4.53, 6.58], ["N", 10.19, 4.79, 7.46], ["N", 5.17, 0.3, 0.13], ["N", 4.24, 3.06, 7.39], ["N", 9.39, 7.47, 5.06], ["N", 5.16, 2.81, 1.02], ["N", 10.65, 4.27, 11.29], ["N", 2.73, 11.51, 7.72], ["N", 9.14, 11.69, 3.84], ["N", 7.02, 6.74, 8.7], ["N", 11.36, 1.2, 6.58], ["N", 9.37, 5.18, 3.9], ["N", 4.18, 8.92, 3.0], ["N", 3.76, 5.88, 6.93], ["O", 0.14, 9.99, 6.75], ["O", 7.05, 6.72, 5.08], ["O", 1.52, 9.13, 4.31], ["O", 6.98, 4.6, 1.24], ["O", 0.81, 10.71, 2.11], ["O", 11.13, 10.55, 11.59], ["O", 3.08, 10.18, 0.81], ["O", 7.54, 11.45, 11.73], ["O", 9.31, 9.36, 10.72], ["O", 0.14, 5.84, 0.99], ["O", 3.29, 1.51, 10.02], ["O", 2.46, 8.38, 6.79], ["O", 5.2, 6.16, 10.89], ["O", 3.84, 10.5, 9.95], ["O", 7.27, 4.69, 6.85], ["O", 7.6, 7.4, 11.24], ["O", 5.92, 2.22, 3.71], ["O", 1.46, 11.71, 11.08], ["O", 11.77, 7.79, 11.35], ["O", 7.0, 9.41, 9.28], ["O", 4.27, 7.99, 8.91], ["O", 10.89, 9.84, 4.03], ["O", 4.98, 4.0, 9.59], ["O", 8.41, 2.53, 4.82], ["O", 5.78, 6.6, 2.31], ["O", 3.82, 11.79, 3.18], ["O", 2.57, 7.64, 11.28], ["O", 0.74, 0.88, 8.83], ["O", 10.18, 3.65, 1.86], ["O", 1.38, 9.23, 9.36], ["O", 8.19, 0.75, 9.26], ["O", 5.06, 7.92, 5.96], ["O", 2.95, 5.65, 9.56], ["O", 4.93, 10.09, 7.46], ["O", 7.98, 2.33, 11.71], ["O", 11.13, 7.5, 2.96], ["O", 11.88, 7.19, 5.72], ["O", 8.58, 7.14, 2.29], ["O", 8.7, 11.76, 6.79], ["O", 7.94, 1.68, 2.21], ["O", 7.51, 4.49, 10.51], ["O", 10.56, 10.96, 8.71], ["O", 5.27, 4.4, 4.97], ["O", 5.6, 9.24, 11.52], ["O", 3.87, 10.43, 5.22], ["O", 10.3, 1.88, 9.83], ["O", 6.5, 11.63, 2.46], ["O", 6.71, 1.09, 5.82], ["O", 1.44, 11.84, 4.83], ["O", 5.65, 0.27, 9.15], ["O", 10.09, 0.17, 1.33], ["O", 0.21, 2.06, 0.23], ["O", 0.84, 6.51, 8.19], ["O", 7.28, 9.18, 3.66], ["O", 2.94, 1.12, 1.06], ["O", 9.12, 9.64, 1.7], ["Mo", 8.07, 10.4, 5.06], ["Mo", 5.66, 5.94, 6.23], ["Mo", 0.73, 4.51, 4.6], ["Mo", 2.53, 3.14, 6.45], ["Mo", 9.22, 10.62, 0.23], ["Mo", 11.22, 9.2, 9.95], ["Mo", 10.55, 8.95, 5.84], ["Mo", 3.78, 6.93, 2.47], ["Mo", 7.97, 6.28, 0.82], ["Mo", 4.99, 4.66, 2.08], ["Mo", 1.44, 7.47, 0.97], ["Mo", 1.9, 6.39, 6.39], ["Mo", 10.73, 6.61, 8.31], ["Mo", 3.03, 3.22, 0.82], ["Mo", 6.72, 1.21, 0.85], ["Mo", 3.31, 8.27, 4.88], ["Mo", 1.34, 1.83, 10.48], ["Mo", 3.45, 0.66, 5.16], ["Mo", 3.59, 5.47, 4.55], ["Mo", 4.19, 1.13, 7.91], ["Mo", 10.89, 5.47, 2.65], ["Mo", 3.42, 11.54, 11.55], ["Mo", 7.41, 0.86, 3.92], ["Mo", 1.97, 10.28, 6.13], ["Mo", 9.38, 8.59, 3.43], ["Mo", 1.45, 1.02, 6.91], ["Mo", 10.18, 3.33, 3.97], ["Mo", 0.3, 2.88, 2.13], ["Mo", 5.64, 4.2, 11.53], ["Mo", 0.75, 4.5, 11.29], ["Mo", 10.47, 6.24, 10.8], ["Mo", 4.39, 1.74, 2.54], ["Mo", 6.9, 1.15, 7.81], ["Mo", 10.62, 3.82, 9.29], ["Mo", 6.01, 8.41, 7.72], ["Mo", 8.36, 5.19, 8.63], ["Mo", 1.82, 5.15, 2.07], ["Mo", 9.83, 1.09, 5.22], ["Mo", 8.37, 2.73, 9.77], ["Mo", 1.76, 0.62, 2.71], ["Mo", 5.57, 11.34, 5.96], ["Mo", 1.04, 7.12, 3.89], ["Mo", 4.8, 6.01, 8.74], ["Mo", 5.96, 7.89, 10.16], ["Mo", 6.15, 3.47, 7.97], ["Mo", 8.86, 3.28, 6.75], ["Mo", 5.15, 2.43, 5.56], ["Mo", 2.94, 3.59, 9.93], ["Mo", 8.94, 4.11, 0.24], ["Mo", 0.71, 10.82, 8.45], ["Mo", 9.18, 9.89, 7.45], ["Mo", 10.99, 11.59, 3.05], ["Mo", 0.11, 0.17, 0.7], ["Mo", 2.7, 3.11, 3.64], ["Mo", 1.22, 6.68, 10.11], ["Mo", 5.48, 10.44, 3.64], ["Mo", 11.5, 3.22, 6.75], ["Mo", 3.16, 9.64, 8.3], ["Mo", 9.73, 1.21, 8.01], ["Mo", 0.37, 1.7, 4.57], ["Mo", 8.66, 7.88, 9.5], ["Mo", 5.71, 7.78, 4.01], ["Mo", 3.33, 5.7, 11.67], ["Mo", 8.26, 7.32, 6.71], ["Mo", 2.3, 9.31, 2.4], ["Mo", 10.28, 5.66, 5.49], ["Mo", 5.74, 10.94, 10.68]]}, "notes_on_the_results": {"doubts": ["Above about 300 µΩ·cm, localisation and the functionals' too small gaps matter, so the true value may be far higher."]}, "run_times": ["melting and quenching, on the learned potential PET-MAD-XS, 3 runs (140 atoms): 806 to 1,023 s each on 4 vCPUs (Intel Xeon).", "relaxations with the learned potential PET-MAD, and not DFT, 3 runs (140 atoms): 42 to 44 s each on 4 vCPUs (AMD EPYC, Intel Xeon).", "PBEsol relaxation, in VASP, 8 runs (140 atoms): 959 to 3,206 s each on 32 vCPUs (AMD EPYC, Intel Xeon).", "r²SCAN single point with optical matrix elements, in VASP, 3 runs (140 atoms): 694 to 1,410 s each on 32 vCPUs (AMD EPYC, Intel Xeon).", "PBEsol single point with optical matrix elements, in VASP, 3 runs (140 atoms): 610 to 998 s each on 32 vCPUs (AMD EPYC, Intel Xeon).", "LDA single point with optical matrix elements, in VASP, 3 runs (140 atoms): 624 to 991 s each on 32 vCPUs (AMD EPYC, Intel Xeon)."]}